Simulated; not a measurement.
{"formula": "LaNi5", "space_group": "P6/mmm", "property": "vacancy", "of": {"defect": "Ni vacancy", "site": ["Ni", "2c", "1/3", "2/3", 0], "charge": 0}, "method": {"name": "r²SCAN supercell, relaxed in a fixed cell", "program": "dft", "known_error": "In 25 pure metals the vacancy's energy was 0.3 eV from the measured one on average and up to 1.1 eV off; no alloy or metallic compound was checked, and of magnetic compounds only two oxides, whose O vacancies were 0.3 and 0.9 eV too high."}, "notes": ["Those differ slightly, which adds to the error of any difference between the runs, and can by itself fail a check.", "It is in a ferromagnetic supercell of 48 atoms that repeats every 9.3 Å.", "In the compound the chemical potential of Ni is at most its element's, and wherever it is lower, the vacancy costs less by as much.", "An element's sites are numbered in the order in which the structure lists them.", "The remaining notes are on the crystal's structure and ground state.", "r²SCAN can give a metal moments that are too large, or that the real one lacks, and can choose the wrong order."], "values": {"formation_energy_with_its_atom_put_in_its_element_eV": 0.83, "the_same_with_no_atom_moved_eV": 0.99, "element_as": "ferromagnetic fcc Ni (space group Fm-3m)", "change_of_net_moment_muB": -0.5}, "structure": {"cell": {"a": 4.96, "c": 3.938}, "sites": [["La", "1a", 0, 0, 0], ["Ni", "2c", "1/3", "2/3", 0], ["Ni", "3g", 0.5, 0, 0.5]], "relaxed_in": "r²SCAN", "starting_structure": "a measured one from the Crystallography Open Database"}, "ground_state": {"method": "r²SCAN", "program": "dft", "energy_above_hull_meV_per_atom": 0, "magnetic_order": "ferromagnetic"}, "notes_on_the_results": {"notes": ["Of the sites that DFT relaxed, the cheapest is Ni1.", "Relaxing moves the nearest atoms: 9 Ni by 0.02 Å outwards on average; 3 La by 0.15 Å inwards.", "A learned potential (PET-OMat) gave DFT its first guesses, and found no other low minimum by pushing the atoms around this vacancy. Also relaxed: Ni2, 0.89 eV higher (its largest move is Ni's 0.09 Å). That comparison is only on the relaxation's coarser k-points."]}, "run_times": {"this_property": ["The learned potential PET-OMat, relaxations of a supercell with a vacancy (47 atoms, 2 defect positions): 33 s on 16 vCPUs (AMD EPYC).", "r²SCAN relaxation in a fixed cell (47 atoms, 3×3×3 k-mesh, spin-polarised, 4 steps): 3.4 min on 4 vCPUs (AMD EPYC 9R45).", "r²SCAN relaxation in a fixed cell, 2 runs (3×3×3 k-mesh, spin-polarised, 6 steps): 66 s (47 atoms) and 1.9 min (48 atoms) on 16 vCPUs.", "r²SCAN single point (6 atoms, 1,920 k-points, spin-polarised): 11 min on 4 vCPUs (Intel Xeon 6975P-C).", "r²SCAN single point, 3 runs (spin-polarised): from 13 s (6 atoms, 216 k-points) to 3.4 min (47 atoms, 3×3×3 k-mesh) on 4 vCPUs, summing to 5.4 min.", "r²SCAN single point (47 atoms, 240 k-points, spin-polarised): 9.9 min on 16 vCPUs (Intel Xeon).", "Together these used 5.0 vCPU-hours.", "Its runs, timed or not, include those on the perfect crystal, but not any shared ones behind its element's energy."]}}